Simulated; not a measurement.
{"formula": "K3As", "space_group": "P6_3/mmc", "property": "surface energy and band edges", "of": {"face": "(0 0 0 1)", "termination": "K, with KAs at 1.71 Å beneath it as cut"}, "method": {"name": "r²SCAN+rVV10 on a slab, with HSE06 for the band edges that are marked so", "program": "dft", "known_error": "In our tests on ten faces, ionisation energies were on average 0.4 eV off in HSE06 and 0.8 in r²SCAN, and up to 1.1 and 1.7 too low (MgO), and seven faces' affinities 0.3 and 0.4 eV off on average, and up to 0.9 and 1.2; the surface energy is untested."}, "notes": ["The cut breaks 7.0 K–As (3.37 Å) bonds per nm², for the two new faces together.", "The slab is bare and stoichiometric. A learned potential (PET-OMat) chose its cut and starting positions, from which r²SCAN+rVV10 relaxed it, with its middle held. A reconstruction may have been missed."], "caution": "The crystal's structure or ground state is in some doubt; see the notes after the results.", "structure": {"cell": {"a": 5.748, "c": 10.164}, "sites": [["K", "2b", 0, 0, 0.25], ["K", "4f", "1/3", "2/3", 0.5816], ["As", "2c", "1/3", "2/3", 0.25]], "relaxed_in": "r²SCAN+rVV10", "starting_structure": "a measured one from the Crystallography Open Database", "slab": {"atoms": 24, "thickness_A": 30.5, "surface_cell": {"a": 5.75, "b": 5.75, "gamma": 120.0}}}, "values": {"surface_energy_J_per_m2": 0.28, "ionisation_energy_eV": 2.26, "electron_affinity_eV": 1.75, "ionisation_energy_hse06_eV": 2.38, "electron_affinity_hse06_eV": 1.64, "gap_at_face_eV": 0.5, "tensile_surface_stress_averaged_over_directions_N_per_m": 0.6, "outer_atoms_move_out_from_slab_middle_A": {"K": 0.02}}, "ground_state": {"method": "r²SCAN+rVV10", "program": "dft", "energy_above_hull_meV_per_atom": 0, "magnetic_order": "none"}, "notes_on_the_results": {"notes": ["The remaining notes are on the crystal's structure and ground state.", "At its size, the gap in r²SCAN+rVV10 is typically 20 to 40% too narrow, by our tests, and can be under half the real one."]}, "run_times": {"this_property": ["The learned potential PET-OMat, first guess at the structure, which DFT may not use (8 atoms): 10 s on 4 vCPUs (AMD EPYC).", "The learned potential PET-OMat, screening and relaxations of candidate slabs, 3 runs (at most 128 atoms): from 32 s (1 face) to 6.2 min (13 faces) on 16 vCPUs, summing to 7.4 min.", "r²SCAN+rVV10 relaxation in a fixed cell, 6 runs (cell with vacuum): from 9 s (16 atoms, 16 k-points, 4 steps) to 81 s (40 atoms, 8 k-points, 7 steps) on 16 vCPUs (AMD EPYC), summing to 3.3 min.", "r²SCAN+rVV10 single point, 6 runs: from 8 s (8 atoms, 100 k-points) to 31 s (24 atoms, 6 k-points, cell with vacuum) on 4 vCPUs (AMD EPYC), summing to 1.7 min.", "r²SCAN+rVV10 single point, 6 runs (cell with vacuum): from 8 s (24 atoms, 25 k-points) to 31 s (40 atoms, 15 k-points) on 16 vCPUs (AMD EPYC), summing to 1.8 min.", "r²SCAN+rVV10 single point with band energies, 3 runs (cell with vacuum): from 20 s (24 atoms, 25 k-points, bands at 12 k-points) to 67 s (40 atoms, 15 k-points, bands at 18 k-points) on 16 vCPUs (AMD EPYC), summing to 2.2 min.", "r²SCAN+rVV10 single point with band energies (8 atoms, 75 k-points, bands at 1 k-point): 8 s on 4 vCPUs (AMD EPYC).", "HSE06 single point with band energies (8 atoms, 75 k-points, bands at 3 k-points): 24 s on 16 vCPUs (AMD EPYC).", "HSE06 single point, 3 runs (cell with vacuum): from 19 s (16 atoms, 9 k-points) to 69 s (24 atoms, 9 k-points) on 16 vCPUs (AMD EPYC), summing to 2.3 min.", "Together these used 4.8 vCPU-hours.", "These runs were for 3 cuts of its faces together."]}}